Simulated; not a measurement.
{"formula": "CdTe", "space_group": "F-43m", "property": "a dopant's or impurity's charge states, levels and formation energy", "of": {"defect": "N on Te's site"}, "series": ["Guests on Te's site in CdTe (F-43m)", "N on Te's site in different crystals"], "results": {"r²SCAN+rVV10": {"method": {"name": "r²SCAN+rVV10 supercell at one k-point, searched from several starting structures in PBEsol, corrected for its size, and set against HSE06's band edges, with the energies of the states that are stable or nearly so from a larger supercell of 128 atoms at four k-points", "program": "VASP 6.6.1 for the supercells and the alignment of the band edges, and our DFT code for the host's permittivities, gap in HSE06 and competing phases, with our own scripts for the search, the relaxations and the size correction", "known_error": "As it's run here, 23 levels of single acceptors were 0.20 eV from measured ones on average, or 48% of their mean depth, and mostly too deep. It gave no value for 1 more, which may be the harder ones. The tests of the method as it's run here weren't blind: the calculation, and our rules for which values count, were refined after results on those cases had been seen, though nothing was fitted to them. With earlier builds and no larger supercell, a blind test missed our pass mark on 15 acceptors, whose depths were 0.20 eV from measured ones on average (75% of the mean depth), and mostly too large. Formation energies were checked only for 8 interstitial 3d metals in Si, and were 0.43 eV (16%) from measured ones on average, and mostly too low.", "formation_energies": "They are VASP's, all raised by 0.13 eV, which is our DFT code's difference from it on single points at a charge of −1, each with its own elements. That is because VASP's PAW files here are lighter."}, "values": {"host_band_gap_in_HSE06_eV": 1.57, "stable_charges": [0, -1], "transition_levels": [{"charges": "0/-1", "rests_on": "a hydrogen-like model with r²SCAN's band mass", "above_valence_band_eV": 0.07, "below_conduction_band_eV": 1.5, "kind": "shallow acceptor"}], "formation_energy_with_fermi_level_at_valence_band_top_eV": {"+1": 4.23, "0": 3.67, "-1": 3.75}, "formation_energy_with_fermi_level_in_mid_gap_eV": 2.96, "growth_for_these_energies": {"favours_the_defect": "most", "chemical_potentials_from_elements_at_0_K_eV": {"N": -1.03, "Te": -1.03}, "in_equilibrium_with": ["elemental Cd", "N₂ gas at 1000 K and 1 bar"]}}, "bader_charges": {"method": "Bader's partition of r²SCAN+rVV10's density in our DFT code, on VASP's structures and spins, in units of e. They are usually much smaller than formal charges.", "by_the_cell's_charge": {"−1": {"guest": -1.32, "atom_that_it_replaces": -0.61, "nearest_neighbours": [{"element": "Cd", "count": 4, "mean_charge": 0.76, "in_the_perfect_crystal": 0.61}]}}}, "second_code": {"method": "Our DFT code repeated the stable states in r²SCAN+rVV10 as single points on VASP's structures and spins, with its own PAW files and its own energies of the elements. It then searched each for a lower electronic state, with the spin free and the atoms held. The structures, the band edges, any change in a larger supercell and any hydrogen-like estimate are taken from the first calculation, so those aren't checked.", "formation_energy_from_the_elements_in_mid_gap": {"VASP_eV": 2.83, "dft_eV": 2.96, "difference_as_percent": 4.6}, "search_by_charge": {"−1": "It found no state more than 0.05 eV lower."}}}, "HSE06": {"method": {"name": "HSE06 supercell at one k-point, with the atoms relaxed from where r²SCAN+rVV10 left them after a search in PBEsol, and corrected for its size, with r²SCAN+rVV10's changes of energy in a larger supercell of 128 atoms at four k-points", "program": "Our DFT code, after the semilocal runs in VASP 6.6.1, with our own scripts for the search, the relaxations and the size correction", "known_error": "As it's run here, 22 levels of single acceptors were 0.12 eV from measured ones on average, or 29% of their mean depth. It gave no value for 2 more, which may be the harder ones. The tests of the method as it's run here weren't blind: the calculation, and our rules for which values count, were refined after results on those cases had been seen, though nothing was fitted to them."}, "values": {"host_band_gap_eV": 1.57, "stable_charges": [0, -1], "transition_levels": [{"charges": "0/-1", "rests_on": "a hydrogen-like model with r²SCAN's band mass", "above_valence_band_eV": 0.07, "below_conduction_band_eV": 1.5, "kind": "shallow acceptor"}]}}, "DD-RSH-CAM": {"method": {"name": "DD-RSH-CAM supercell at one k-point, with the atoms relaxed from where r²SCAN+rVV10 left them after a search in PBEsol, and corrected for its size, with r²SCAN+rVV10's changes of energy in a larger supercell of 128 atoms at four k-points", "program": "Our DFT code, after the semilocal runs in VASP 6.6.1, with our own scripts for the search, the relaxations and the size correction", "known_error": "As it's run here, 20 levels of single acceptors were 0.53 eV from measured ones on average, or 122% of their mean depth, and mostly too deep. We count that as a miss. It gave no value for 4 more, which may be the harder ones. The tests of the method as it's run here weren't blind: the calculation, and our rules for which values count, were refined after results on those cases had been seen, though nothing was fitted to them."}, "values": {"host_band_gap_eV": 1.96, "stable_charges": [0, -1], "transition_levels": [{"charges": "0/-1", "rests_on": "a hydrogen-like model with r²SCAN's band mass", "above_valence_band_eV": 0.07, "below_conduction_band_eV": 1.89, "kind": "shallow acceptor"}]}}}, "agreement": "The functionals r²SCAN+rVV10, HSE06 and DD-RSH-CAM agree that this defect can turn negative (an acceptor level), and that it is stable at a charge of 0 and −1. A level counts here however deep it is, and needn't dope the crystal. The one level that can be compared is (0/−1): r²SCAN+rVV10, HSE06 and DD-RSH-CAM make it shallow by the same hydrogen-like model, and differ by under 1% of the gap. These results aren't independent: the hybrids start from r²SCAN+rVV10's structures and spins, or from each other's, and try no other charge, and r²SCAN+rVV10 takes HSE06's band edges.", "formation_energy_from_the_elements_in_mid_gap": {"about": "The guest comes from its element at 0 K, and any atom that it replaces returns to its own, so no compound limits their chemical potentials. The Fermi level is in the middle of HSE06's gap, and each method has its own lowest charge there. The elements have r²SCAN's structures and magnetic orders in each method, but for weak moments and moves worth under 0.05 eV, and any change that r²SCAN found in a larger supercell is added in each. Unless it's noted otherwise, the r²SCAN and rev-vdW-DF2 values are VASP's, shifted by our DFT code's difference from it on single points in r²SCAN. The HSE06 value comes from the same code and supercells as its levels, with no dispersion forces. The rev-vdW-DF2 value comes from single points in VASP on r²SCAN's structures and spins, at each charge within 0.5 eV of the lowest in r²SCAN. HSE06's and rev-vdW-DF2's formation energies haven't been checked against measurements.", "r²SCAN+rVV10": {"program": "VASP, shifted towards our DFT code", "charge": -1, "energy_eV": 2.96}, "HSE06": {"program": "our DFT code", "charge": -1, "energy_eV": 3.4, "by_charge_with_fermi_level_at_valence_band_top_eV": {"−1": 4.18}}, "rev-vdW-DF2": {"program": "VASP, shifted towards our DFT code", "charge": -1, "energy_eV": 2.53}, "agreement": {"on_the_sign": "they agree", "spread_eV": 0.87, "spread_as_percent_of_the_mean_size": 29}}, "explaining_quantities": {"about": "These are for the first supercell, and the charges that came out stable, except those whose energy is only an estimate. Each functional relaxes from the last one's structure, and stops once it's predicted to gain under 8 meV more (16 in r²SCAN, after its first step), so distances may be a few hundredths of an Å off its own minimum, or still the last one's. One k-point can split bonds that should be equal, by as much as 6% for a soft centre in a narrow gap, and so a splitting of that size doesn't show a real distortion. A guest's move off its site may be false too. Orbitals are Kohn–Sham ones at the supercell's one k-point, which misses the band edges, and count from that functional's own valence-band top with no correction for the cell's charge, so they aren't transition levels. The nearest atoms needn't all be bonded.", "host_band_edges_on_r²SCAN+rVV10's_structure_with_the_mean_potentials_aligned": {"r²SCAN+rVV10": {"valence_band_top_eV": 0.0, "conduction_band_bottom_eV": 1.18}, "HSE06": {"valence_band_top_eV": -0.25, "conduction_band_bottom_eV": 1.32}}, "host_static_permittivity_in_r²SCAN_principal_values": [10.4, 10.4, 10.4], "r²SCAN+rVV10": {"moments_and_shares": "within VASP's atomic spheres", "nearest_atoms_of_the_replaced_atom_Å": {"Cd": [2.81, 2.82, 2.83, 2.83]}, "by_charge": {"-1": {"no_atom_moved_in_this_functional": true, "nearest_atoms_Å": {"Cd": [2.2, 2.2, 2.2, 2.21]}, "guest_off_its_site_Å": 0.01, "largest_move_of_a_host_atom_Å": 0.63, "the_cell's_moment_μB": 0, "highest_filled_orbital": {"eV": -0.03, "percent_on_the_guest": 3}, "lowest_empty_orbital": {"eV": 1.71, "percent_on_the_guest": 9}}}}, "HSE06": {"moments_and_shares": "Hirshfeld's and Voronoi's, in our DFT code", "nearest_atoms_of_the_replaced_atom_Å": {"Cd": [2.81, 2.82, 2.83, 2.83]}, "by_charge": {"-1": {"no_atom_moved_in_this_functional": true, "nearest_atoms_Å": {"Cd": [2.2, 2.2, 2.2, 2.21]}, "guest_off_its_site_Å": 0.01, "largest_move_of_a_host_atom_Å": 0.63, "the_cell's_moment_μB": 0, "highest_filled_orbital": {"eV": -0.07, "percent_on_the_guest": 2}, "lowest_empty_orbital": {"eV": 2.18, "percent_on_the_guest": 8}}}}, "DD-RSH-CAM": {"moments_and_shares": "Hirshfeld's and Voronoi's, in our DFT code", "nearest_atoms_of_the_replaced_atom_Å": {"Cd": [2.81, 2.82, 2.83, 2.83]}, "by_charge": {"-1": {"nearest_atoms_Å": {"Cd": [2.19, 2.19, 2.19, 2.2]}, "guest_off_its_site_Å": 0.01, "largest_move_of_a_host_atom_Å": 0.64, "the_cell's_moment_μB": 0, "highest_filled_orbital": {"eV": -0.06, "percent_on_the_guest": 2}, "lowest_empty_orbital": {"eV": 2.52, "percent_on_the_guest": 8}}}}}, "structure": {"host": {"relaxed_in": "r²SCAN+rVV10", "relaxed_by": "our DFT code", "cell": {"a": 6.517}, "sites": [["Cd", "4a", 0, 0, 0], ["Te", "4c", 0.25, 0.25, 0.25]], "starting_structure": "a measured one from the Crystallography Open Database"}, "defect_in_r²SCAN+rVV10": {"supercell_vectors_Å": [[9.775, 0.0, -9.775], [0.0, 9.775, -9.775], [9.775, 9.775, 0.0]], "the_16_nearest_atoms_from_the_guest_by_charge_Å": {"-1": [["Cd", 1.27, -1.26, 1.28], ["Cd", 1.26, 1.29, -1.26], ["Cd", -1.28, -1.26, -1.27], ["Cd", -1.27, 1.28, 1.27], ["Te", 3.17, 0.05, -3.17], ["Te", 3.18, -3.17, 0.05], ["Te", 3.17, 3.17, -0.06], ["Te", -3.18, -0.05, -3.17], ["Te", 3.17, -0.05, 3.17], ["Te", 0.06, 3.18, -3.17], ["Te", -0.04, -3.17, -3.17], ["Te", -0.07, 3.18, 3.17], ["Te", -3.18, 3.18, 0.07], ["Te", -3.18, -3.18, -0.04], ["Te", 0.04, -3.17, 3.18], ["Te", -3.18, 0.05, 3.19]]}}}, "notes": {"on all the methods": ["Charges from +1 to −3 were calculated, in a supercell of 54 atoms whose images lie 13.8 Å apart. There, at one mean-value k-point, away from Γ, VASP relaxed 24 defect structures with PBEsol, and then, with r²SCAN+rVV10, the best at each charge that the defect held. A relaxation stops, often at its first step in the second functional, once it is predicted to gain under 4 meV more in the first or 8 meV in the second (16 after its first step), and that gain is counted. One that runs out of steps may have up to 50 meV left. The size correction (after Kumagai and Oba) uses a static permittivity of 10.4. Of the structures in PBEsol, 4 began from random distortions, at a charge of −1. Where PBEsol left other forms near the best there, the lowest few were relaxed in r²SCAN+rVV10 too. Last, two in PBEsol began from the best structure of a nearby charge. That stage found no clearly lower state that is counted. Its best at −2 and −3 was so far from stable in PBEsol that it was taken no further.", "At a charge of −1, it has 4 Cd at 2.20 Å, where Te had 4 Cd at 2.82 Å.", "Only the nearest neighbours are listed, so longer bonds may be left out.", "Every value leaves out spin–orbit coupling, which in r²SCAN+rVV10 narrows the host's gap by 0.26 eV (22%).", "The host was relaxed with its symmetry kept. On a coarser k-mesh that both codes took, VASP's gap with the supercell's PAW files differs from our DFT code's in HSE06 by −0.092 eV (−5.8%), and in DD-RSH-CAM by −0.060 eV (−3.1%). The conduction-band bottom is set by our DFT code's gap, so depths below it from VASP's cells would change by as much against VASP's own.", "DD-RSH-CAM's share of exact exchange comes from the electronic permittivity in r²SCAN, and wasn't made self-consistent. Fitted to the screening in the random-phase approximation on r²SCAN's bands, its inverse range is 1.14 Å⁻¹.", "The search can still miss a lower structure. In 91 settled defects of a random sample, twelve further random starting structures at each charge that they held lowered the least energy at some Fermi level by over 0.1 eV in 11, in r²SCAN's first supercell. The median of those falls was 0.4 eV (17% of the gap), and the largest 1.9 eV. Counting unstable charges too, 27 of 424 states fell by over 0.1 eV. This record's values include no such further random structures.", "To scale any error here, 0.1 eV is 6.3% of this crystal's gap in HSE06. The tests and other runs of ours that the methods' notes cite mostly used earlier builds of the programs."], "on r²SCAN+rVV10": ["Aligned by the mean electrostatic potential, HSE06's valence-band top lies 0.25 eV below r²SCAN+rVV10's, and its conduction-band bottom 0.15 eV above r²SCAN+rVV10's, whose gap is 1.18 eV with the supercell's settings. Unless it is said below, a deep level stays put while those edges move, so its depth changes by that edge's shift.", "With r²SCAN+rVV10, VASP also relaxed the states that are stable or nearly so in a larger supercell, of 128 atoms whose images lie 18.4 Å apart, and corrected them likewise. That changed their energies by −0.15 eV at −1. In that cell they and the perfect crystal were last relaxed with four k-points in place of one, which by itself changed their energies by up to 0.01 eV. The results include those changes, while the structures are the first cell's. Any other charge takes the change of the nearest one that was repeated. Counting from the valence-band top, the first cell alone gave (0/−1) shallow, about 0.075 eV from the valence-band top by a hydrogen-like model. A still larger cell might move the formation energy by up to as much again, either way.", "The level (0/−1) is shallow: no deeper state of its hole was found by a search that began in PBEsol, and a hydrogen-like model with a calculated band mass of 0.6 free-electron masses binds it by roughly 0.075 eV. No positive state was found to be stable in the gap (though the crossing (+1/−1) lies only 0.24 eV inside the valence band).", "At a charge of +1 it or the atoms near it can rearrange, but the best such structure that was found misses being stable by 0.55 eV where it comes nearest: it has 1 Te at 2.17 Å and 3 Cd at 2.26 to 2.31 Å, where Te had 4 Cd at 2.82 Å (of which 1 Cd is now 4.67 Å away), and lies 1.4 Å off the site, and one Te atom has moved 1.2 Å towards the defect's site.", "N₂ is taken as no richer than at 1000 K and 1 bar, and all else is at 0 K.", "The chemical potentials rest on energies at 0 K in r²SCAN+rVV10, by our DFT code, of the elements, the host and any competing phases, each relaxed within its symmetry and searched for lower magnetic states in small cells. Those phases were picked from lists of known and predicted crystals by earlier calculations and learned potentials' estimates, so one may have been missed. Unmeasured cells that seem to be only the host with a little of the guest weren't counted."], "on HSE06": ["Our DFT code then relaxed the perfect cell and four of the defect's structures in HSE06, on the same lattice but without dispersion forces. The perfect cell's atoms hardly moved. The valence-band top is the perfect cell's highest level, moved by HSE06's step from its k-point to the true top, and the gap of 1.6 eV is HSE06's by our DFT code.", "At each structure's end our DFT code searched for a lower electronic state, with the net spin free. The atoms were held in that search, so it can miss a state that is lower only once they have moved. For the states that count it found none more than 0.03 eV lower.", "With r²SCAN+rVV10, VASP also relaxed the states that are stable or nearly so in a larger supercell, of 128 atoms whose images lie 18.4 Å apart, and corrected them likewise. That changed their energies by −0.15 eV at −1. In that cell they and the perfect crystal were last relaxed with four k-points in place of one, which by itself changed their energies by up to 0.01 eV. HSE06 wasn't run in that cell, and its energies at those charges are given the same changes. Any other charge takes the change of the nearest one that was repeated.", "As the Fermi level rises through the gap, the defect's charge goes from 0 to −1. (0/−1) is shallow: no deeper state of its hole was found, and a hydrogen-like model with a calculated band mass of 0.6 free-electron masses binds it by roughly 0.075 eV. No positive state was found to be stable in the gap (though the crossing (+1/−1) lies only 0.12 eV inside the valence band).", "Counting from the valence-band top, the study from r²SCAN+rVV10's energies, in the same gap, has (0/−1) shallow, about 0.075 eV from the valence-band top by a hydrogen-like model.", "At a charge of +1 it can rearrange, but the best such structure that was found misses being stable by 0.32 eV where it comes nearest: it has 1 Te at 2.15 Å and 3 Cd at 2.26 to 2.30 Å, where Te had 4 Cd at 2.82 Å (of which 1 Cd is now 4.66 Å away), and lies 1.4 Å off the site, and one Te atom has moved 1.2 Å towards the defect's site.", "The defect's own relaxation in HSE06 gained 0.01 eV at +1, 0.01 eV at 0 and 0.00 eV at −1.", "These further numbers aren't settled. Another state at a charge of 0 isn't counted, since some of the charge is in a band. If it is counted, then by HSE06's own states, at +1, 0 and −1, (0/−1) lies 0.12 eV above the valence-band top. The energy of so spread a hole depends on the cell. At its one k-point, the perfect crystal's highest filled level lies 0.10 eV below the valence-band top, and the hole gains up to 0.07 eV by exchange with itself.", "A shallow level's depth isn't the hybrid's own, since the model takes the mass and permittivity that the study in r²SCAN used."], "on DD-RSH-CAM": ["Our DFT code then relaxed the perfect cell and four of the defect's structures in DD-RSH-CAM, on the same lattice but without dispersion forces. The perfect cell's atoms hardly moved. The valence-band top is the perfect cell's highest level, moved by DD-RSH-CAM's step from its k-point to the true top, and the gap of 2.0 eV is DD-RSH-CAM's by our DFT code. DD-RSH-CAM's share of exact exchange falls from 100% at short range to 13% at long range, which is the inverse of the crystal's electronic permittivity, and is half way between at 0.4 Å.", "At each structure's end our DFT code searched for a lower electronic state, with the net spin free. The atoms were held in that search, so it can miss a state that is lower only once they have moved. For the states that count it found none more than 0.03 eV lower.", "With r²SCAN+rVV10, VASP also relaxed the states that are stable or nearly so in a larger supercell, of 128 atoms whose images lie 18.4 Å apart, and corrected them likewise. That changed their energies by −0.15 eV at −1. In that cell they and the perfect crystal were last relaxed with four k-points in place of one, which by itself changed their energies by up to 0.01 eV. DD-RSH-CAM wasn't run in that cell, and its energies at those charges are given the same changes. Any other charge takes the change of the nearest one that was repeated.", "As the Fermi level rises through the gap, the defect's charge goes from 0 to −1. (0/−1) is shallow: no deeper state of its hole was found, and a hydrogen-like model with a calculated band mass of 0.6 free-electron masses binds it by roughly 0.075 eV. No positive state was found to be stable in the gap (though +1 misses by only 0.01 eV).", "Counting from the valence-band top, the study from r²SCAN+rVV10's energies, in HSE06's gap of 1.6 eV, has (0/−1) shallow, about 0.075 eV from the valence-band top by a hydrogen-like model.", "At a charge of +1 it can rearrange, but the best such structure that was found misses being stable by 0.01 eV where it comes nearest: it has 1 Te at 2.14 Å and 3 Cd at 2.25 to 2.29 Å, where Te had 4 Cd at 2.82 Å (of which 1 Cd is now 4.63 Å away), and lies 1.3 Å off the site, and one Te atom has moved 1.2 Å towards the defect's site.", "The defect's own relaxation in DD-RSH-CAM gained 0.02 eV at +1, 0.21 eV at 0 and 0.01 eV at −1.", "These further numbers aren't settled. Another state at a charge of 0 isn't counted, since some of the charge is in a band. If it is counted, then by DD-RSH-CAM's own states, at +1, 0 and −1, (0/−1) lies 0.25 eV above the valence-band top. The energy of so spread a hole depends on the cell. At its one k-point, the perfect crystal's highest filled level lies 0.10 eV below the valence-band top, and the hole gains up to 0.20 eV by exchange with itself.", "A shallow level's depth isn't the hybrid's own, since the model takes the mass and permittivity that the study in r²SCAN used."]}, "run_times": ["HSE06 single point, with a search for lower states, in our DFT code (54 atoms): 643 s on 8 vCPUs (AMD EPYC).", "HSE06 relaxation, with a search for lower states, in our DFT code, 5 runs (54 atoms): 386 to 1,518 s each on 8 vCPUs (AMD EPYC, Intel Xeon).", "HSE06 band edges of the host in our DFT code (2 atoms): 9 s on 16 vCPUs (Intel Xeon).", "DD-RSH-CAM single point, with a search for lower states, in our DFT code (54 atoms): 1,080 s on 8 vCPUs (AMD EPYC).", "DD-RSH-CAM relaxation, with a search for lower states, in our DFT code, 6 runs (54 atoms): 522 to 12,978 s each on 8 vCPUs (AMD EPYC, Intel Xeon).", "DD-RSH-CAM band edges of the host in our DFT code (2 atoms): 11 s on 16 vCPUs (AMD EPYC).", "HSE06 single point of a reference in our DFT code, 2 runs (2 to 3 atoms): 8 to 46 s each on 8 vCPUs (AMD EPYC).", "r²SCAN+rVV10 single point, with a search for lower states, in our DFT code, 2 runs (54 atoms): 95 to 248 s each on 8 vCPUs (AMD EPYC, Intel Xeon).", "r²SCAN+rVV10 single point of a reference in our DFT code, 2 runs (2 to 3 atoms): 3 to 7 s each on 8 vCPUs (AMD EPYC)."]}